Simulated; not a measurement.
{"formula": "MnPaPu2O8", "space_group": "Cmm2", "property": "relaxed structure and formation energy", "method": {"name": "r²SCAN+U (U = 1.7 eV on Mn and 1 eV on Pu)", "program": "dft", "known_error": "On 18 oxides and halides of Np and Pu in our tests, each left out of the fit of its elements' energies, it missed measured formation enthalpies by 0.04 eV per atom on average, but, partly against estimated enthalpies, it put some halides 0.05 to 0.27 too low."}, "notes": ["A learned potential took the relaxation's first steps, and DFT finished it. No distortion of lower symmetry was looked for, except any that an order of spins or orbitals brings, so the crystal may be unstable against one.", "The values with spin–orbit coupling rest on a further run, with no atom moved and the spins started along c. All the others leave it out.", "The hull is built from a list of measured and predicted phases of these elements, in the same method. Most of those were relaxed by a learned potential and then loosely by DFT, which in a few left the potential's cell as it was.", "The energies of the metals with a U, and of O₂, F₂ and Cl₂, each have a shift that is fitted to measured formation enthalpies.", "The density takes Pu's mass number as 244.", "A label such as Pu1 counts that element's sites, in the structure's order.", "The formation energy is relative to Mn's fitted energy, tetragonal Pa, Pu's fitted energy and O₂'s fitted energy.", "Our list of phases has no other structure of this formula, so none was compared.", "Few compounds of Pa have been made, so a missing competing phase is likelier than usual.", "The moments on plutonium are the spins alone, without the orbital moment, which opposes the spin and is usually as large or larger. The real moments on plutonium, and their order, may be quite different, or they may vanish.", "Protactinium and plutonium have no stable isotopes, so this crystal is radioactive.", "The formation energy isn't corrected for spin–orbit coupling.", "In our tests on oxides, the gap in r²SCAN with a U missed measured ones by 0.5 eV on average, and was about as often too wide as too narrow.", "r²SCAN+U can choose the wrong magnetic order, or give one to a crystal that really has none.", "With a U, an order of the d orbitals can distort a crystal far more than it really does."], "caution": "Some of these results are doubtful; see the notes after them.", "structure": {"cell": {"a": 7.098, "b": 7.1, "c": 6.939}, "sites": [["Mn", "2a", 0, 0, 0], ["Pa", "2a", 0, 0, 0.4981], ["Pu", "2b", 0, 0.5, 0.2445], ["Pu", "2b", 0, 0.5, 0.7593], ["O", "4d", 0.1887, 0, 0.7411], ["O", "4d", 0.1942, 0, 0.2558], ["O", "4e", 0, 0.309, 0.0114], ["O", "4e", 0, 0.3117, 0.4937]], "relaxed_in": "r²SCAN+U (U = 1.7 eV on Mn and 1 eV on Pu)", "before_relaxation": {"source": "a calculated one from the Alexandria database", "space_group": "Cmmm", "cell": {"a": 7.152, "b": 7.19, "c": 6.895}, "sites": [["Mn", "2a", 0, 0, 0], ["Pa", "2d", 0, 0, 0.5], ["Pu", "4l", 0, 0.5, 0.2436], ["O", "4i", 0, 0.3133, 0], ["O", "4j", 0, 0.3132, 0.5], ["O", "8o", 0.1921, 0, 0.2574]]}}, "values": {"formation_energy_eV_per_atom": -3.197, "energy_above_hull_meV_per_atom": 184, "band_gap_eV": 0.84, "gap_is_direct": true, "least_direct_gap_eV": 0.84, "density_g_per_cm3": 8.57, "volume_Å3_per_atom": 14.57, "magnetic_order": "ferromagnetic", "kind_of_order_is_decided_in_this_method": true, "net_moment_μB_per_formula_unit": 12.0, "band_gap_with_spin_orbit_eV": 0.92, "dimensions_of_bonding": 3, "is_polar": true, "nearest_neighbours_Å": {"Pu–O": 2.11, "Pa–O": 2.15, "Mn–O": 2.2}, "neighbours": {"Mn": "6 O (2 at 2.20, 2 at 2.24 and 2 at 2.25 Å) [MnO₆ octahedron, angles 73 to 105°]", "Pa": "6 O (2 at 2.15, 2 at 2.17 and 2 at 2.21 Å) [PaO₆ octahedron, angles 77 to 102°]", "Pu1": "6 O (2 at 2.11, 2 at 2.17 and 2 at 2.19 Å) [PuO₆ octahedron, angles 75 to 102°]", "Pu2": "6 O (4 at 2.21 and 2 at 2.28 Å) [PuO₆ octahedron, angles 72 to 106°]", "O1 and O2": "1 Pa at 2.15 to 2.17 Å, 1 Pu at 2.17 to 2.21 Å and 1 Mn at 2.24 to 2.25 Å", "O3": "2 Pu at 2.11 and 2.21 Å and 1 Mn at 2.20 Å", "O4": "2 Pu at 2.19 and 2.28 Å and 1 Pa at 2.21 Å"}, "shortest_distances_of_other_pairs_Å": {"Pu–Pu": 3.37, "Mn–Pa": 3.46, "Mn–Pu": 3.92, "Pa–Pu": 3.96}, "lowest_mixture_of_other_formulas": [{"formula": "PuO2", "space_group": "Fm-3m", "share_of_atoms": 0.5, "formation_energy_eV_per_atom": -3.613, "structure_is_from": "the Materials Project"}, {"formula": "MnPaO4", "space_group": "P2/c", "share_of_atoms": 0.5, "formation_energy_eV_per_atom": -3.149, "structure_is_by_analogy": true}], "energy_above_that_mixture_meV_per_atom": 184}, "notes_on_the_results": {"notes": ["The crystal's relaxation began in space group Cmmm with 12 atoms in the primitive cell, and didn't keep that symmetry.", "Through its 6 O, Mn shares edges with 2 Pa, and corners with 8 Pu. Through its 6 O, Pa shares edges with 2 Mn, and corners with 8 Pu. Through its 6 O, each Pu shares edges with 2 Pu, and corners with 4 Mn and 4 Pa.", "Occupations of the d and f shells' natural orbitals, out of 1 for each spin, with U = 1.7 eV on Mn and 1 eV on Pu: Mn, majority 1.00, 0.99 × 2, 0.97, 0.96 and minority 0.09, 0.08, 0.03, 0.02 × 2; Pu1, majority 0.99 × 3, 0.37, 0.34, 0.32, 0.01 and minority 0.20, 0.18, 0.15, 0.06 × 2, 0.05, 0.01; Pu2, majority 0.99 × 3, 0.96, 0.20, 0.14 × 2 and minority 0.13, 0.11, 0.09, 0.04 × 2, 0.03, 0.01. These 5f orbitals are found without spin–orbit coupling, which would mix them, so the real states are combinations of them.", "The electrons with a U may settle in several states, and this is the lowest that a search found in this cell. The orbitals with a U have less symmetry than the starting structure, and the atoms were free to follow.", "The band gap is direct, at the zone-boundary point k = (0, 0, 0.5). Both edges of the gap belong to the majority spin. Here k is in the reciprocal axes of the conventional cell.", "Spin–orbit coupling changes the gap by at most a third, and on average narrows the direct gaps by under a third of the least one, so the bands are taken not to be inverted by it."]}, "run_times": {"relaxation_and_ground_state": ["The learned potential PET-OMat, first guess at the structure, which DFT may not use (12 atoms): 16 s on 4 vCPUs (Intel Xeon).", "r²SCAN+U single point, 17 runs (spin-polarised): from 31 s (12 atoms, 32 k-points, light settings) to 2.8 min (24 atoms, 48 k-points, light settings) on 4 vCPUs (Intel Xeon), summing to 31 min.", "r²SCAN+U single point, 14 runs (spin-polarised): from 20 s (24 atoms, 64 k-points, light settings) to 88 s (48 atoms, 24 k-points, light settings) on 16 vCPUs, summing to 13 min.", "r²SCAN+U search for the lowest filling of the orbitals, 3 runs (12 atoms, 3×3×3 k-mesh, spin-polarised, light settings): 22 s to 8.0 min each on 4 vCPUs (Intel Xeon), summing to 10 min.", "r²SCAN+U relaxation, 10 runs (spin-polarised): from 48 s (12 atoms, 256 k-points, 2 steps) to 33 min (48 atoms, 24 k-points, 16 steps) on 16 vCPUs, summing to 57 min.", "r²SCAN+U single point with band energies, 3 runs (12 atoms, 256 k-points, spin-polarised): from 48 s (bands at 139 k-points) to 86 s (bands at 19 k-points) on 16 vCPUs, summing to 3.4 min.", "r²SCAN+U single point with band energies (12 atoms, 72 k-points, bands at 16 k-points, spin-polarised): 1.7 min on 4 vCPUs (Intel Xeon).", "r²SCAN+U+SOC single point with band energies, 2 runs (12 atoms, 72 k-points): 2.3 min (bands at 16 k-points) and 6.0 min (with a search for the band edges over many further k-points) on 16 vCPUs (Intel Xeon).", "Together these used 25 vCPU-hours."]}}